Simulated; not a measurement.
{"formula": "Ti4MnBe3", "space_group": "P4/mmm", "property": "relaxed structure and formation energy", "method": {"name": "r²SCAN", "program": "dft", "known_error": "On alloys and other crystals with few anions or none in our tests, it missed measured formation enthalpies by 0.05 eV per atom and volumes by 1.5% on average. Its competing phases and elements may have used any of our builds. Put on one zero, their energies agreed within 0.13 meV per atom in nine of ten, but about one magnetic run in fifty ended in another state."}, "notes": ["A learned potential took the relaxation's first steps, and DFT finished it. No distortion of lower symmetry was looked for, except any that an order of spins or orbitals brings, so the crystal may be unstable against one.", "The hull is built from a list of measured and predicted phases of these elements, in the same method. Most of those were relaxed by a learned potential and then loosely by DFT, which in a few left the potential's cell as it was.", "In our tests the cohesive energies of 22 transition metals missed by 0.4 eV per atom on average, and a compound carries its elements' errors in proportion.", "The states at the Fermi level are averaged over about 0.1 eV.", "A label such as Ti1 counts that element's sites, in the structure's order.", "The formation energy is relative to ω-Ti (lower in r²SCAN than its usual form), antiferromagnetic δ-Mn (lower in r²SCAN than its usual form) and hcp Be.", "Our list of phases has no other structure of this formula, so none was compared."], "structure": {"cell": {"a": 2.968, "c": 11.602}, "sites": [["Ti", "2g", 0, 0, 0.1218], ["Ti", "2g", 0, 0, 0.3744], ["Mn", "1c", 0.5, 0.5, 0], ["Be", "1d", 0.5, 0.5, 0.5], ["Be", "2h", 0.5, 0.5, 0.2494]], "relaxed_in": "r²SCAN", "before_relaxation": {"source": "a calculated one from the Alexandria database", "space_group": "P4/mmm", "cell": {"a": 2.978, "c": 11.569}, "sites": [["Ti", "2g", 0, 0, 0.1232], ["Ti", "2g", 0, 0, 0.3748], ["Mn", "1c", 0.5, 0.5, 0], ["Be", "1d", 0.5, 0.5, 0.5], ["Be", "2h", 0.5, 0.5, 0.2504]]}}, "values": {"formation_energy_eV_per_atom": -0.163, "energy_above_hull_meV_per_atom": 12, "cohesive_energy_eV_per_atom": 4.33, "band_gap_eV": 0.0, "states_at_fermi_level_per_eV_per_atom": 0.38, "unenhanced_sommerfeld_coefficient_mJ_per_K2_per_mol_of_atoms": 0.89, "density_g_per_cm3": 4.44, "volume_Å3_per_atom": 12.78, "magnetic_order": "none", "dimensions_of_bonding": 3, "is_polar": false, "nearest_neighbours_Å": {"Ti–Mn": 2.53, "Ti–Be": 2.55}, "neighbours": {"Ti1": "4 Mn at 2.53 Å, 4 Be at 2.57 Å and 6 Ti (1 at 2.83, 1 at 2.93 and 4 at 2.97 Å)", "Ti2": "8 Be (4 at 2.55 and 4 at 2.56 Å) and 6 Ti (1 at 2.92, 1 at 2.93 and 4 at 2.97 Å)", "Mn": "8 Ti at 2.53 Å, 2 Be at 2.89 Å and 4 Mn at 2.97 Å", "Be1": "8 Ti at 2.56 Å", "Be2": "8 Ti (4 at 2.55 and 4 at 2.57 Å) and 1 Mn at 2.89 Å"}, "shortest_distances_of_other_pairs_Å": {"Be–Be": 2.91}, "lowest_mixture_of_other_formulas": [{"formula": "TiMnBe4", "space_group": "F-43m", "share_of_atoms": 0.562, "formation_energy_eV_per_atom": -0.296, "structure_is_from": "OQMD"}, {"formula": "Ti", "share_of_atoms": 0.375}, {"formula": "TiMn", "space_group": "Pm-3m", "share_of_atoms": 0.062, "formation_energy_eV_per_atom": -0.124, "structure_is_by_analogy": true}], "energy_above_that_mixture_meV_per_atom": 12}, "notes_on_the_results": {"notes": ["The relaxed crystal is itself among the listed phases, one from Alexandria.", "No lower state came from starting with parallel or opposed spins."]}, "run_times": {"relaxation_and_ground_state": ["The learned potential PET-OMat, first guess at the structure, which DFT may not use (8 atoms): 8 s on 4 vCPUs (Intel Xeon).", "r²SCAN single point, 18 runs: from 6 s (8 atoms, 288 k-points, light settings) to 53 s (16 atoms, 144 k-points, spin-polarised, light settings) on 4 vCPUs (Intel Xeon), summing to 7.4 min.", "r²SCAN single point (32 atoms, 72 k-points, spin-polarised, light settings): 45 s on 16 vCPUs (Intel Xeon).", "r²SCAN relaxation (8 atoms, 392 k-points, 5 steps): 19 s on 4 vCPUs (Intel Xeon).", "r²SCAN relaxation, 2 runs (8 atoms, 324 k-points, spin-polarised, 7 steps): 12 to 13 s each on 16 vCPUs (Intel Xeon).", "r²SCAN single point, 5 runs (spin-polarised, light settings): from 28 s (8 atoms, 256 k-points) to 4.9 min (16 atoms, 128 k-points) on 4 vCPUs (Intel Xeon), summing to 8.2 min.", "r²SCAN single point with band energies (8 atoms, 484 k-points, bands at 207 k-points): 20 s on 4 vCPUs (Intel Xeon).", "Together these used 84 vCPU-minutes."]}}